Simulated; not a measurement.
{"material": "HfRh₃ on 4H-SiC(0001)", "family": "contacts to silicon carbide", "design": {"semiconductor": "4H-SiC", "face": "(0001)", "contact": "HfRh3"}, "name": "HfRh₃ on 4H-SiC(0001)", "semiconductor": "4H-SiC", "semiconductor_face": "(0001)", "contact": "HfRh3", "contact_structure": "relaxed from COD 1537856", "contact_space_group": "Pm-3m", "spin": "none, so any magnetic order is left out", "terminating_element": null, "segregated_element": null, "method": "Periodic cells of alternating semiconductor and contact, each with two interfaces and its own orientation of the contact, which takes the strain. The learned potential PET-MAD chose each cell's endings and arrangement. Our DFT code then relaxed all but the semiconductor's middle in r²SCAN (PAW, 480 eV). A barrier joins r²SCAN's Fermi level to the bulk's HSE06 band edges through the electrostatic potential in that middle, with spin–orbit coupling in the valence edge. It is the named face's, and the interface energy is the mean of that face's and the opposite one's. The interface energy is against the bulk semiconductor and the strained contact, whose strain energy is the learned potential's, at the chemical potentials given, which are in the middle of any range that is left free, and against the pure element for any added atoms. That with no reservoir has each cell at the potentials that favour it least, of those that the two crystals allow. A relaxation has settled once its forces are under 0.12 eV/Å and the next step promises under 0.03 eV, or once they are under 0.35 eV/Å and two steps have gained under 0.03 eV.", "check_against_measurements": {"summary": "This method failed its comparison with measurements on such contacts. Against 8 published barriers of cleanly laid or reacted contacts on bare 6H-SiC, it was 0.39 eV off (root mean square), and 0.18 eV too high on average. Seven more, on oxygen-covered 3C-SiC, were 0.71 eV too low. Over all 15, the difference between two contacts was 0.51 eV off, which is worse than the 0.41 eV of predicting none, and had the right sign in only 12 of 23 pairs that differ by 0.2 eV or more. Most compounds, and interface energies, are unchecked. The calculated gaps are 0.11 to 0.14 eV under the measured ones in Hara's thesis (Kyoto University). So these values are this method's, and aren't known to be a real contact's.", "properties": {}}, "notes": ["on this polar face the barrier is rough, as the potential's slope in the semiconductor's middle is followed in a straight line to the face", "every interface is clean and at 0 K; the search lets the outer 3 to 4 Å of each crystal mix, which for a reactive metal can take up most or all of the contact, as that may be only 11 Å thick", "the search is short and can miss the lowest arrangement, and the barriers have no image lowering or band bending", "the k-mesh is shifted to leave out the zone's centre, so states at a band's very edge aren't sampled; a negative barrier means that the Fermi level lies in the band, and its size is rough", "VASP supplied the band edges' small steps from the k-mesh to the true extrema, and the spin–orbit shift", "the search could add or remove outer atoms, so the element that meets the contact needn't be the one that usually ends this face"], "caution": "Some of these results are doubtful; see the notes after them.", "electron_barrier_eV": 1.41, "hole_barrier_eV": 1.73, "hse06_band_gap_eV": 3.14, "interface_energy_J_per_m2": 0.84, "interface_energy_with_no_reservoir_J_per_m2": 1.3, "values_are": "means over the cells", "cells_without_a_result": 0, "barrier_standard_error_eV": 0.16, "barrier_standard_error_is": "from the 0.27 eV by which such a contact's cells usually scatter", "chemical_potentials_against_the_elements_eV": {"Si": -0.36, "C": -0.36, "Hf": -1.56, "Rh": -0.52}, "cells": [{"contact_face": "(100)", "contact_strains_percent": [-0.0, -3.8], "area_angstrom2": 73.7, "formula": "C72Hf20Rh60Si81", "electron_barrier_eV": 1.67, "hole_barrier_eV": 1.46, "interface_energy_J_per_m2": 0.87, "rough_electron_barrier_at_the_opposite_face_eV": 1.06, "k_mesh": [6, 2, 1], "largest_force_eV_per_angstrom": 0.073, "relaxation_settled": true, "thickest_mixed_layer_angstrom": 0.0, "contact_atoms": 80, "contact_atoms_over_3.6_angstrom_from_the_semiconductors": 53, "structure_from_the_learned_potential": {"lattice_angstrom": [[0.0, 5.327, 0.0], [-13.841, -2.664, 0.0], [5.907, 3.767, 37.962]], "species": ["Rh", "Hf", "Hf", "Hf", "Hf", "Hf", "Rh", "Rh", "Rh", "Rh", "Rh", "Rh", "Rh", "Rh", "Rh", "Rh", "Rh", "Rh", "Rh", "Rh", "Si", "Si", "Si", "Si", "Si", "Si", "Si", "Si", "Si", "C", "C", "C", "C", "C", "C", "C", "C", "C", "Si", "Si", "Si", "Si", "Si", "Si", "Si", "Si", "Si", "C", "C", "C", "C", "C", "C", "C", "C", "C", "Si", "Si", "Si", "Si", "Si", "Si", "Si", "Si", "Si", "C", "C", "C", "C", "C", "C", "C", "C", "C", "Si", "Si", "Si", "Si", "Si", "Si", "Si", "Si", "Si", "C", "C", "C", "C", "C", "C", "C", "C", "C", "Si", "Si", "Si", "Si", "Si", "Si", "Si", "Si", "Si", "C", "C", "C", "C", "C", "C", "C", "C", "C", "Si", "Si", "Si", "Si", "Si", "Si", "Si", "Si", "Si", "C", "C", "C", "C", "C", "C", "C", "C", "C", "Si", "Si", "Si", "Si", "Si", "Si", "Si", "Si", "Si", "C", "C", "C", "C", "C", "C", "C", "C", "C", "Si", "Si", "Si", "Si", "Si", "Si", "Si", "Si", "Si", "C", "C", "C", "C", "C", "C", "C", "C", "C", "Si", "Si", "Si", "Si", "Si", "Si", "Si", "Si", "Si", "Rh", "Rh", "Rh", "Rh", "Rh", "Hf", "Hf", "Hf", "Hf", "Hf", "Rh", "Rh", "Rh", "Rh", "Rh", "Rh", "Rh", "Rh", "Rh", "Rh", "Hf", "Hf", "Hf", "Hf", "Hf", "Rh", "Rh", "Rh", "Rh", "Rh", "Rh", "Rh", "Rh", "Rh", "Rh", "Rh", "Rh", "Rh", "Rh", "Rh", "Hf", "Hf", "Hf", "Hf", "Hf", "Rh", "Rh", "Rh", "Rh", "Rh", "Rh", "Rh", "Rh", "Rh", "Rh", "Rh", "Rh", "Rh", "Rh", "Rh"], "cartesian_positions_angstrom": [[-3.076, 1.794, -13.349], [-3.078, 4.454, -13.357], [-5.826, 1.793, -13.339], [-0.329, 1.794, -13.338], [-8.638, -0.871, -13.277], [-11.359, 1.793, -13.277], [-0.277, 4.453, -13.255], [-5.874, -0.874, -13.254], [-8.581, 1.792, -13.191], [-11.412, -0.872, -13.189], [-1.732, 0.481, -11.282], [-4.421, 0.479, -11.279], [-1.733, 3.094, -11.252], [-4.424, 3.093, -11.253], [-7.161, 0.459, -11.087], [-12.836, -2.206, -11.083], [-7.172, 3.127, -11.079], [-12.826, 0.465, -11.081], [-9.992, 0.46, -11.053], [-10.005, 3.124, -11.054], [-3.077, 1.765, -9.823], [-5.814, 1.796, -9.76], [-0.34, 1.798, -9.758], [-0.804, 4.472, -9.741], [-5.352, -0.858, -9.739], [-8.702, 1.802, -9.709], [-11.295, -0.862, -9.708], [-8.372, -0.859, -9.688], [-11.622, 1.804, -9.689], [-1.431, 4.453, -7.922], [-4.721, -0.875, -7.922], [-3.077, 1.76, -7.924], [-6.108, 1.779, -7.877], [-0.045, 1.78, -7.876], [-10.852, -0.882, -7.85], [-7.811, -0.879, -7.851], [-9.142, 1.781, -7.85], [-12.182, 1.784, -7.851], [-3.076, 3.566, -7.376], [-6.218, 3.546, -7.239], [-13.775, 0.883, -7.239], [-1.546, 0.886, -7.242], [-4.607, 0.886, -7.242], [-12.339, -1.782, -7.214], [-7.654, 0.882, -7.214], [-9.293, -1.788, -7.206], [-10.7, 0.876, -7.206], [-1.545, 0.889, -5.356], [-12.321, -1.779, -5.336], [-13.821, 0.887, -5.353], [-9.25, -1.783, -5.33], [-10.742, 0.88, -5.329], [-6.171, 3.551, -5.353], [-7.671, 0.885, -5.335], [-3.075, 3.564, -5.428], [-4.607, 0.889, -5.356], [-13.849, -0.888, -4.714], [-10.777, -0.894, -4.705], [-12.292, 1.773, -4.712], [-7.7, -0.891, -4.712], [-9.216, 1.77, -4.705], [-4.612, 4.438, -4.739], [-6.144, 1.776, -4.713], [-1.54, 4.438, -4.739], [-3.076, 1.788, -4.736], [-13.841, -0.888, -2.836], [-10.765, -0.888, -2.836], [-12.303, 1.776, -2.836], [-7.69, -0.888, -2.836], [-9.227, 1.776, -2.836], [-4.614, 4.44, -2.836], [-6.152, 1.776, -2.836], [-1.538, 4.44, -2.836], [-3.076, 1.776, -2.836], [-12.303, 0.0, -2.205], [-9.227, 0.0, -2.205], [-10.765, 2.664, -2.205], [-6.152, 0.0, -2.205], [-7.69, 2.664, -2.205], [-3.076, 0.0, -2.205], [-4.614, 2.664, -2.205], [0.0, 0.0, -2.205], [-1.538, 2.664, -2.205], [-12.303, 0.0, -0.312], [-9.227, 0.0, -0.312], [-10.765, 2.664, -0.312], [-6.152, 0.0, -0.312], [-7.69, 2.664, -0.312], [-3.076, 0.0, -0.312], [-4.614, 2.664, -0.312], [0.0, 0.0, -0.312], [-1.538, 2.664, -0.312], [-13.841, -0.888, 0.312], [-10.765, -0.888, 0.312], [-12.303, 1.776, 0.312], [-7.69, -0.888, 0.312], [-9.227, 1.776, 0.312], [-4.614, 4.44, 0.312], [-6.152, 1.776, 0.312], [-1.538, 4.44, 0.312], [-3.076, 1.776, 0.312], [-13.841, -0.888, 2.199], [-10.765, -0.888, 2.199], [-12.303, 1.776, 2.199], [-7.69, -0.888, 2.199], [-9.227, 1.776, 2.199], [-4.614, 4.44, 2.199], [-6.152, 1.776, 2.199], [-1.538, 4.44, 2.199], [-3.076, 1.776, 2.199], [-1.538, 0.888, 2.83], [-12.303, -1.776, 2.83], [-13.841, 0.888, 2.83], [-9.227, -1.776, 2.83], [-10.765, 0.888, 2.83], [-6.152, 3.552, 2.83], [-7.69, 0.888, 2.83], [-3.076, 3.552, 2.83], [-4.614, 0.888, 2.83], [-1.532, 0.889, 4.727], [-12.308, -1.774, 4.727], [-13.841, 0.882, 4.728], [-9.223, -1.77, 4.726], [-10.766, 0.898, 4.726], [-6.154, 3.548, 4.726], [-7.686, 0.883, 4.727], [-3.072, 3.561, 4.726], [-4.617, 0.895, 4.726], [-13.841, -0.89, 5.369], [-10.768, -0.881, 5.334], [-12.314, 1.778, 5.351], [-7.681, -0.89, 5.363], [-9.217, 1.781, 5.34], [-4.622, 4.445, 5.338], [-6.16, 1.774, 5.361], [-1.526, 4.442, 5.353], [-3.07, 1.782, 5.334], [-10.771, -0.884, 7.208], [-3.067, 1.781, 7.21], [-4.628, 4.443, 7.218], [-9.209, 1.779, 7.224], [-12.322, 1.78, 7.245], [-1.518, 4.443, 7.249], [-6.167, 1.777, 7.266], [-7.674, -0.886, 7.27], [-13.842, -0.887, 7.283], [-10.761, 2.656, 7.8], [-3.079, -0.007, 7.801], [-4.607, 2.662, 7.826], [-9.233, -0.001, 7.834], [-12.292, 0.008, 7.879], [-1.55, 2.673, 7.89], [-6.137, 0.01, 7.918], [-7.7, 2.675, 7.923], [-13.84, -2.651, 7.939], [-3.093, -0.046, 9.65], [-10.753, 2.617, 9.65], [-4.587, 2.635, 9.692], [-9.254, -0.02, 9.704], [-12.264, 0.014, 9.786], [-1.579, 2.686, 9.81], [-6.117, 0.035, 9.876], [-7.721, 2.702, 9.892], [-13.837, -2.618, 9.932], [-10.747, -1.005, 10.354], [-3.099, 1.657, 10.363], [-4.562, 4.355, 10.422], [-9.282, 1.708, 10.434], [-12.233, 1.799, 10.468], [-1.606, 4.488, 10.473], [-6.11, 1.886, 10.477], [-7.722, -0.764, 10.481], [-13.836, -0.734, 10.496], [-10.947, 2.944, 12.549], [-2.774, 0.264, 12.56], [-5.378, 2.891, 12.638], [-8.332, 0.206, 12.668], [-13.768, 0.163, 12.748], [-13.793, -2.488, 12.77], [-8.105, 2.866, 12.79], [-5.622, 0.218, 12.805], [-2.599, 2.921, 12.885], [-11.09, 0.271, 12.906], [-4.094, 1.559, 14.662], [-4.084, 4.241, 14.667], [-9.63, 1.58, 14.678], [-9.625, -1.112, 14.678], [-12.392, -1.129, 14.702], [-1.325, 1.532, 14.702], [-6.857, -1.109, 14.705], [-6.858, 1.559, 14.71], [-12.402, 1.575, 14.722], [-1.317, 4.234, 14.719], [-8.251, 2.896, 16.725], [-5.462, 0.232, 16.718], [-13.784, -2.434, 16.748], [-11.003, 0.23, 16.71], [-2.722, 2.894, 16.707], [-8.237, 0.229, 16.692], [-5.472, 2.894, 16.69], [-13.782, 0.221, 16.698], [-11.009, 2.897, 16.713], [-2.709, 0.233, 16.707], [-6.85, -1.101, 18.694], [-4.09, 1.562, 18.702], [-12.396, -1.101, 18.7], [-9.62, 1.56, 18.696], [-1.334, 4.222, 18.698], [-9.621, -1.102, 18.699], [-6.848, 1.562, 18.694], [-1.333, 1.563, 18.702], [-12.396, 1.558, 18.698], [-4.092, 4.224, 18.701], [-8.229, 2.895, 20.687], [-5.471, 0.232, 20.705], [-13.795, -2.433, 20.687], [-11.012, 0.232, 20.679], [-2.716, 2.896, 20.709], [-8.224, 0.23, 20.691], [-5.464, 2.894, 20.712], [-13.795, 0.23, 20.692], [-11.009, 2.894, 20.69], [-2.718, 0.23, 20.714], [-6.845, -1.1, 22.699], [-4.091, 1.563, 22.733], [-12.41, -1.099, 22.661], [-9.611, 1.56, 22.662], [-1.335, 4.225, 22.7], [-9.611, -1.1, 22.661], [-6.845, 1.56, 22.7], [-1.335, 1.563, 22.699], [-12.408, 1.56, 22.662], [-4.091, 4.226, 22.733]]}, "structure_relaxed_in_r2scan": {"lattice_angstrom": [[0.0, 5.327, 0.0], [-13.841, -2.664, 0.0], [5.905, 3.745, 37.977]], "species": ["Rh", "Hf", "Hf", "Hf", "Hf", "Hf", "Rh", "Rh", "Rh", "Rh", "Rh", "Rh", "Rh", "Rh", "Rh", "Rh", "Rh", "Rh", "Rh", "Rh", "Si", "Si", "Si", "Si", "Si", "Si", "Si", "Si", "Si", "C", "C", "C", "C", "C", "C", "C", "C", "C", "Si", "Si", "Si", "Si", "Si", "Si", "Si", "Si", "Si", "C", "C", "C", "C", "C", "C", "C", "C", "C", "Si", "Si", "Si", "Si", "Si", "Si", "Si", "Si", "Si", "C", "C", "C", "C", "C", "C", "C", "C", "C", "Si", "Si", "Si", "Si", "Si", "Si", "Si", "Si", "Si", "C", "C", "C", "C", "C", "C", "C", "C", "C", "Si", "Si", "Si", "Si", "Si", "Si", "Si", "Si", "Si", "C", "C", "C", "C", "C", "C", "C", "C", "C", "Si", "Si", "Si", "Si", "Si", "Si", "Si", "Si", "Si", "C", "C", "C", "C", "C", "C", "C", "C", "C", "Si", "Si", "Si", "Si", "Si", "Si", "Si", "Si", "Si", "C", "C", "C", "C", "C", "C", "C", "C", "C", "Si", "Si", "Si", "Si", "Si", "Si", "Si", "Si", "Si", "C", "C", "C", "C", "C", "C", "C", "C", "C", "Si", "Si", "Si", "Si", "Si", "Si", "Si", "Si", "Si", "Rh", "Rh", "Rh", "Rh", "Rh", "Hf", "Hf", "Hf", "Hf", "Hf", "Rh", "Rh", "Rh", "Rh", "Rh", "Rh", "Rh", "Rh", "Rh", "Rh", "Hf", "Hf", "Hf", "Hf", "Hf", "Rh", "Rh", "Rh", "Rh", "Rh", "Rh", "Rh", "Rh", "Rh", "Rh", "Rh", "Rh", "Rh", "Rh", "Rh", "Hf", "Hf", "Hf", "Hf", "Hf", "Rh", "Rh", "Rh", "Rh", "Rh", "Rh", "Rh", "Rh", "Rh", "Rh", "Rh", "Rh", "Rh", "Rh", "Rh"], "cartesian_positions_angstrom": [[-3.075, 1.794, -13.366], [-3.076, 4.455, -13.35], [-5.822, 1.799, -13.353], [-0.329, 1.798, -13.354], [-8.635, -0.867, -13.305], [-11.36, 1.798, -13.306], [-0.274, 4.46, -13.266], [-5.878, -0.868, -13.266], [-8.584, 1.797, -13.208], [-11.41, -0.866, -13.206], [-1.728, 0.484, -11.297], [-4.423, 0.484, -11.297], [-1.731, 3.098, -11.274], [-4.42, 3.098, -11.274], [-7.177, 0.471, -11.112], [-12.817, -2.193, -11.11], [-7.176, 3.132, -11.104], [-12.817, 0.468, -11.106], [-9.996, 0.473, -11.082], [-9.996, 3.137, -11.084], [-3.076, 1.763, -9.841], [-5.84, 1.798, -9.768], [-0.312, 1.799, -9.768], [-0.852, 4.47, -9.743], [-5.302, -0.857, -9.744], [-8.737, 1.807, -9.715], [-11.256, -0.858, -9.715], [-8.324, -0.855, -9.689], [-11.669, 1.807, -9.688], [-1.433, 4.451, -7.91], [-4.72, -0.876, -7.911], [-3.076, 1.755, -7.932], [-6.116, 1.777, -7.879], [-0.037, 1.777, -7.879], [-10.848, -0.88, -7.845], [-7.81, -0.88, -7.845], [-9.146, 1.783, -7.845], [-12.184, 1.783, -7.845], [-3.076, 3.558, -7.377], [-6.216, 3.543, -7.238], [-13.779, 0.879, -7.237], [-1.542, 0.889, -7.248], [-4.611, 0.889, -7.248], [-12.335, -1.782, -7.214], [-7.659, 0.882, -7.214], [-9.29, -1.786, -7.202], [-10.704, 0.878, -7.202], [-1.545, 0.89, -5.354], [-12.321, -1.78, -5.33], [-13.82, 0.884, -5.347], [-9.252, -1.784, -5.323], [-10.741, 0.88, -5.323], [-6.173, 3.547, -5.347], [-7.673, 0.884, -5.33], [-3.076, 3.562, -5.421], [-4.608, 0.89, -5.355], [-13.848, -0.891, -4.717], [-10.776, -0.893, -4.707], [-12.294, 1.772, -4.714], [-7.699, -0.892, -4.714], [-9.217, 1.77, -4.707], [-4.613, 4.439, -4.743], [-6.145, 1.773, -4.717], [-1.54, 4.439, -4.743], [-3.076, 1.786, -4.741], [-13.841, -0.888, -2.836], [-10.765, -0.888, -2.836], [-12.303, 1.776, -2.836], [-7.69, -0.888, -2.836], [-9.227, 1.776, -2.836], [-4.614, 4.44, -2.836], [-6.152, 1.776, -2.836], [-1.538, 4.44, -2.836], [-3.076, 1.776, -2.836], [-12.303, 0.0, -2.205], [-9.227, 0.0, -2.205], [-10.765, 2.664, -2.205], [-6.152, 0.0, -2.205], [-7.69, 2.664, -2.205], [-3.076, 0.0, -2.205], [-4.614, 2.664, -2.205], [0.0, 0.0, -2.205], [-1.538, 2.664, -2.205], [-12.303, 0.0, -0.312], [-9.227, 0.0, -0.312], [-10.765, 2.664, -0.312], [-6.152, 0.0, -0.312], [-7.69, 2.664, -0.312], [-3.076, 0.0, -0.312], [-4.614, 2.664, -0.312], [0.0, 0.0, -0.312], [-1.538, 2.664, -0.312], [-13.841, -0.888, 0.312], [-10.765, -0.888, 0.312], [-12.303, 1.776, 0.312], [-7.69, -0.888, 0.312], [-9.227, 1.776, 0.312], [-4.614, 4.44, 0.312], [-6.152, 1.776, 0.312], [-1.538, 4.44, 0.312], [-3.076, 1.776, 0.312], [-13.841, -0.888, 2.199], [-10.765, -0.888, 2.199], [-12.303, 1.776, 2.199], [-7.69, -0.888, 2.199], [-9.227, 1.776, 2.199], [-4.614, 4.44, 2.199], [-6.152, 1.776, 2.199], [-1.538, 4.44, 2.199], [-3.076, 1.776, 2.199], [-1.538, 0.888, 2.83], [-12.303, -1.776, 2.83], [-13.841, 0.888, 2.83], [-9.227, -1.776, 2.83], [-10.765, 0.888, 2.83], [-6.152, 3.552, 2.83], [-7.69, 0.888, 2.83], [-3.076, 3.552, 2.83], [-4.614, 0.888, 2.83], [-1.532, 0.894, 4.722], [-12.308, -1.769, 4.722], [-13.84, 0.888, 4.724], [-9.222, -1.765, 4.722], [-10.766, 0.902, 4.723], [-6.155, 3.554, 4.722], [-7.686, 0.889, 4.722], [-3.072, 3.566, 4.722], [-4.618, 0.9, 4.722], [-13.841, -0.884, 5.37], [-10.768, -0.876, 5.337], [-12.314, 1.785, 5.354], [-7.681, -0.882, 5.366], [-9.217, 1.786, 5.344], [-4.622, 4.45, 5.341], [-6.159, 1.782, 5.364], [-1.526, 4.448, 5.356], [-3.07, 1.787, 5.336], [-10.768, -0.87, 7.206], [-3.068, 1.793, 7.205], [-4.626, 4.456, 7.215], [-9.211, 1.793, 7.22], [-12.32, 1.795, 7.242], [-1.518, 4.458, 7.247], [-6.164, 1.794, 7.266], [-7.675, -0.87, 7.27], [-13.841, -0.871, 7.281], [-10.76, 2.671, 7.807], [-3.079, 0.007, 7.808], [-4.604, 2.678, 7.834], [-9.235, 0.016, 7.844], [-12.287, 0.025, 7.884], [-1.552, 2.689, 7.891], [-6.134, 0.028, 7.922], [-7.702, 2.691, 7.928], [-13.838, -2.636, 7.946], [-3.091, -0.018, 9.65], [-10.751, 2.647, 9.648], [-4.58, 2.662, 9.692], [-9.257, 0.006, 9.707], [-12.267, 0.037, 9.78], [-1.57, 2.704, 9.796], [-6.117, 0.054, 9.865], [-7.715, 2.72, 9.88], [-13.836, -2.602, 9.922], [-10.749, -0.974, 10.367], [-3.095, 1.688, 10.371], [-4.555, 4.386, 10.419], [-9.288, 1.737, 10.432], [-12.227, 1.82, 10.466], [-1.607, 4.502, 10.467], [-6.107, 1.905, 10.478], [-7.722, -0.747, 10.482], [-13.835, -0.721, 10.502], [-10.938, 2.878, 12.532], [-2.811, 0.218, 12.544], [-5.373, 2.854, 12.641], [-8.335, 0.179, 12.668], [-13.772, 0.135, 12.752], [-13.802, -2.522, 12.721], [-8.092, 2.845, 12.76], [-5.64, 0.19, 12.776], [-2.59, 2.884, 12.869], [-11.102, 0.218, 12.891], [-4.092, 1.524, 14.676], [-4.097, 4.209, 14.678], [-9.623, 1.545, 14.683], [-9.629, -1.149, 14.678], [-12.394, -1.172, 14.688], [-1.328, 1.497, 14.687], [-6.862, -1.134, 14.698], [-6.858, 1.536, 14.703], [-12.406, 1.54, 14.716], [-1.318, 4.205, 14.716], [-8.248, 2.871, 16.712], [-5.466, 0.209, 16.705], [-13.784, -2.464, 16.733], [-11.002, 0.203, 16.692], [-2.721, 2.868, 16.691], [-8.235, 0.205, 16.682], [-5.479, 2.873, 16.686], [-13.784, 0.189, 16.684], [-11.01, 2.874, 16.701], [-2.712, 0.211, 16.695], [-6.852, -1.12, 18.69], [-4.09, 1.545, 18.694], [-12.398, -1.12, 18.695], [-9.624, 1.541, 18.688], [-1.336, 4.2, 18.686], [-9.624, -1.119, 18.692], [-6.853, 1.542, 18.687], [-1.333, 1.545, 18.695], [-12.396, 1.536, 18.685], [-4.092, 4.206, 18.692], [-8.236, 2.876, 20.691], [-5.466, 0.214, 20.703], [-13.79, -2.452, 20.688], [-11.01, 0.213, 20.684], [-2.72, 2.876, 20.708], [-8.226, 0.214, 20.682], [-5.47, 2.876, 20.699], [-13.798, 0.215, 20.679], [-11.012, 2.875, 20.676], [-2.713, 0.212, 20.702], [-6.846, -1.118, 22.69], [-4.093, 1.547, 22.72], [-12.407, -1.112, 22.658], [-9.618, 1.539, 22.661], [-1.335, 4.208, 22.693], [-9.616, -1.113, 22.659], [-6.846, 1.545, 22.692], [-1.337, 1.547, 22.692], [-12.408, 1.539, 22.66], [-4.091, 4.211, 22.722]]}}, {"contact_face": "(110)", "contact_strains_percent": [4.7, -3.8], "area_angstrom2": 65.5, "formula": "C64Hf13Rh41Si73", "electron_barrier_eV": 1.14, "hole_barrier_eV": 2.0, "interface_energy_J_per_m2": 1.07, "rough_electron_barrier_at_the_opposite_face_eV": 1.85, "k_mesh": [6, 2, 1], "largest_force_eV_per_angstrom": 0.08, "relaxation_settled": true, "thickest_mixed_layer_angstrom": 2.4, "contact_atoms": 54, "contact_atoms_over_3.6_angstrom_from_the_semiconductors": 27, "structure_from_the_learned_potential": {"lattice_angstrom": [[0.0, 5.327, 0.0], [-12.303, 0.0, 0.0], [4.61, 2.463, 34.64]], "species": ["Rh", "Rh", "Rh", "Rh", "Rh", "Rh", "Hf", "Hf", "Rh", "Hf", "Rh", "Rh", "Si", "Rh", "Rh", "Rh", "Rh", "Rh", "Rh", "Si", "Hf", "Si", "Si", "Si", "Si", "Si", "Si", "C", "C", "C", "C", "C", "C", "C", "C", "Si", "Si", "Si", "Si", "Si", "Si", "Si", "Si", "C", "C", "C", "C", "C", "C", "C", "C", "Si", "Si", "Si", "Si", "Si", "Si", "Si", "Si", "C", "C", "C", "C", "C", "C", "C", "C", "Si", "Si", "Si", "Si", "Si", "Si", "Si", "Si", "C", "C", "C", "C", "C", "C", "C", "C", "Si", "Si", "Si", "Si", "Si", "Si", "Si", "Si", "C", "C", "C", "C", "C", "C", "C", "C", "Si", "Si", "Si", "Si", "Si", "Si", "Si", "Si", "C", "C", "C", "C", "C", "C", "C", "C", "Si", "Si", "Si", "Si", "Si", "Si", "Si", "Si", "C", "C", "C", "C", "C", "C", "C", "C", "Si", "Si", "Si", "Si", "Si", "Si", "Si", "Si", "C", "C", "C", "C", "C", "C", "C", "C", "Si", "Si", "Si", "Si", "Si", "Si", "Si", "Si", "Rh", "Rh", "Rh", "Rh", "Rh", "Si", "Rh", "Rh", "Rh", "Hf", "Hf", "Hf", "Rh", "Rh", "Rh", "Rh", "Rh", "Rh", "Hf", "Hf", "Hf", "Rh", "Rh", "Rh", "Rh", "Rh", "Rh", "Rh", "Rh", "Rh", "Hf", "Hf", "Hf", "Rh", "Rh", "Rh"], "cartesian_positions_angstrom": [[-0.008, 3.172, -14.49], [-8.132, 0.301, -14.213], [-4.185, 0.316, -14.208], [-8.128, 2.966, -14.211], [-4.178, 2.976, -14.183], [-0.002, 0.402, -14.218], [-2.161, 4.358, -13.079], [-10.14, 4.299, -12.99], [-10.09, 1.626, -12.936], [-6.158, 4.303, -12.814], [-2.208, 1.686, -12.8], [-6.162, 1.611, -12.647], [-0.048, 2.18, -12.518], [-12.194, 0.146, -11.339], [-8.136, 2.863, -11.284], [-4.023, 0.372, -11.278], [-8.432, 0.258, -11.229], [-4.078, 2.949, -11.249], [-11.1, 2.868, -10.732], [-6.079, 1.904, -10.169], [-1.776, 4.276, -10.037], [-10.486, 4.838, -9.807], [-2.845, 1.676, -9.712], [-7.323, 4.348, -9.687], [-9.339, 1.759, -9.685], [-4.971, 4.396, -9.68], [-0.457, 1.707, -9.639], [-6.146, 1.766, -8.054], [-10.727, 4.5, -7.901], [-7.674, 4.421, -7.85], [-4.61, 4.412, -7.844], [-1.549, 4.433, -7.847], [-3.091, 1.751, -7.831], [-9.228, 1.794, -7.833], [-0.038, 1.754, -7.8], [-12.298, 3.57, -7.29], [-7.662, 0.893, -7.302], [-4.64, 0.88, -7.291], [-6.145, 3.507, -7.249], [-9.222, 3.578, -7.246], [-3.069, 3.534, -7.229], [-10.776, 0.911, -7.215], [-1.565, 0.852, -7.188], [-12.29, 3.563, -5.367], [-1.547, 0.885, -5.31], [-9.228, 3.562, -5.352], [-10.764, 0.897, -5.331], [-6.151, 3.528, -5.354], [-7.677, 0.892, -5.382], [-3.077, 3.547, -5.338], [-4.631, 0.884, -5.372], [-10.764, 4.445, -4.722], [-12.306, 1.786, -4.723], [-7.684, 4.44, -4.735], [-9.219, 1.781, -4.731], [-4.619, 4.435, -4.731], [-6.152, 1.767, -4.722], [-1.534, 4.434, -4.723], [-3.089, 1.771, -4.722], [-10.765, 4.44, -2.836], [-12.303, 1.776, -2.836], [-7.69, 4.44, -2.836], [-9.227, 1.776, -2.836], [-4.614, 4.44, -2.836], [-6.152, 1.776, -2.836], [-1.538, 4.44, -2.836], [-3.076, 1.776, -2.836], [-9.227, 5.327, -2.205], [-10.765, 2.664, -2.205], [-6.152, 5.327, -2.205], [-7.69, 2.664, -2.205], [-3.076, 5.327, -2.205], [-4.614, 2.664, -2.205], [0.0, 0.0, -2.205], [-1.538, 2.664, -2.205], [-9.227, 5.327, -0.312], [-10.765, 2.664, -0.312], [-6.152, 5.327, -0.312], [-7.69, 2.664, -0.312], [-3.076, 5.327, -0.312], [-4.614, 2.664, -0.312], [0.0, 0.0, -0.312], [-1.538, 2.664, -0.312], [-10.765, 4.44, 0.312], [-12.303, 1.776, 0.312], [-7.69, 4.44, 0.312], [-9.227, 1.776, 0.312], [-4.614, 4.44, 0.312], [-6.152, 1.776, 0.312], [-1.538, 4.44, 0.312], [-3.076, 1.776, 0.312], [-10.765, 4.44, 2.199], [-12.303, 1.776, 2.199], [-7.69, 4.44, 2.199], [-9.227, 1.776, 2.199], [-4.614, 4.44, 2.199], [-6.152, 1.776, 2.199], [-1.538, 4.44, 2.199], [-3.076, 1.776, 2.199], [-12.303, 3.552, 2.83], [-1.538, 0.888, 2.83], [-9.227, 3.552, 2.83], [-10.765, 0.888, 2.83], [-6.152, 3.552, 2.83], [-7.69, 0.888, 2.83], [-3.076, 3.552, 2.83], [-4.614, 0.888, 2.83], [-12.302, 3.554, 4.727], [-1.537, 0.892, 4.725], [-9.225, 3.552, 4.732], [-10.761, 0.89, 4.729], [-6.153, 3.552, 4.732], [-7.689, 0.884, 4.733], [-3.075, 3.554, 4.727], [-4.617, 0.889, 4.729], [-10.764, 4.442, 5.345], [-12.3, 1.776, 5.342], [-7.689, 4.436, 5.363], [-9.221, 1.777, 5.351], [-4.614, 4.441, 5.346], [-6.157, 1.777, 5.352], [-1.537, 4.446, 5.337], [-3.078, 1.776, 5.342], [-1.537, 4.448, 7.232], [-12.297, 1.774, 7.236], [-10.767, 4.442, 7.24], [-3.08, 1.774, 7.236], [-4.611, 4.443, 7.241], [-9.213, 1.78, 7.25], [-6.164, 1.78, 7.251], [-7.689, 4.434, 7.271], [-1.537, 2.674, 7.835], [-12.305, 5.324, 7.863], [-3.073, 5.324, 7.864], [-10.751, 2.664, 7.853], [-4.626, 2.664, 7.856], [-9.234, 0.009, 7.872], [-6.144, 0.01, 7.873], [-7.689, 2.658, 7.923], [-1.538, 2.673, 9.724], [-0.02, 5.306, 9.77], [-3.056, 5.305, 9.771], [-9.249, 5.333, 9.77], [-6.132, 5.332, 9.771], [-10.746, 2.65, 9.749], [-4.633, 2.649, 9.752], [-7.689, 2.628, 9.853], [-0.016, 1.785, 10.295], [-3.057, 1.784, 10.294], [-7.69, 4.491, 10.333], [-4.622, 4.408, 10.389], [-10.758, 4.409, 10.389], [-1.536, 4.399, 10.514], [-9.284, 1.742, 10.541], [-6.093, 1.74, 10.548], [-12.01, 0.149, 12.066], [-3.379, 0.157, 12.07], [-7.7, 3.018, 12.124], [-3.558, 2.853, 12.273], [-11.836, 2.849, 12.28], [-7.698, 0.412, 12.631], [-5.633, 1.388, 13.125], [-9.763, 1.386, 13.135], [-1.546, 1.515, 13.576], [-1.55, 4.139, 13.61], [-9.845, 4.08, 13.581], [-5.55, 4.082, 13.575], [-7.693, 2.731, 14.776], [-11.784, 0.154, 14.816], [-3.613, 0.156, 14.816], [-3.595, 2.793, 14.964], [-11.8, 2.793, 14.965], [-7.697, 0.043, 14.894], [-5.652, 1.457, 16.196], [-9.745, 1.456, 16.175], [-1.547, 1.451, 16.277], [-5.65, 4.114, 16.248], [-9.743, 4.112, 16.262], [-1.545, 4.131, 16.3], [-3.576, 2.793, 17.656], [-7.7, 2.776, 17.623], [-11.815, 2.797, 17.652], [-3.589, 0.135, 17.619], [-7.7, 0.104, 17.565], [-11.798, 0.135, 17.621], [-5.602, 4.134, 18.985], [-9.804, 4.14, 19.029], [-1.546, 4.12, 19.048], [-5.599, 1.482, 18.963], [-9.798, 1.488, 18.942], [-1.538, 1.447, 19.047]]}, "structure_relaxed_in_r2scan": {"lattice_angstrom": [[0.0, 5.327, 0.0], [-12.303, 0.0, 0.0], [4.624, 2.465, 34.632]], "species": ["Rh", "Rh", "Rh", "Rh", "Rh", "Rh", "Hf", "Hf", "Rh", "Hf", "Rh", "Rh", "Si", "Rh", "Rh", "Rh", "Rh", "Rh", "Rh", "Si", "Hf", "Si", "Si", "Si", "Si", "Si", "Si", "C", "C", "C", "C", "C", "C", "C", "C", "Si", "Si", "Si", "Si", "Si", "Si", "Si", "Si", "C", "C", "C", "C", "C", "C", "C", "C", "Si", "Si", "Si", "Si", "Si", "Si", "Si", "Si", "C", "C", "C", "C", "C", "C", "C", "C", "Si", "Si", "Si", "Si", "Si", "Si", "Si", "Si", "C", "C", "C", "C", "C", "C", "C", "C", "Si", "Si", "Si", "Si", "Si", "Si", "Si", "Si", "C", "C", "C", "C", "C", "C", "C", "C", "Si", "Si", "Si", "Si", "Si", "Si", "Si", "Si", "C", "C", "C", "C", "C", "C", "C", "C", "Si", "Si", "Si", "Si", "Si", "Si", "Si", "Si", "C", "C", "C", "C", "C", "C", "C", "C", "Si", "Si", "Si", "Si", "Si", "Si", "Si", "Si", "C", "C", "C", "C", "C", "C", "C", "C", "Si", "Si", "Si", "Si", "Si", "Si", "Si", "Si", "Rh", "Rh", "Rh", "Rh", "Rh", "Si", "Rh", "Rh", "Rh", "Hf", "Hf", "Hf", "Rh", "Rh", "Rh", "Rh", "Rh", "Rh", "Hf", "Hf", "Hf", "Rh", "Rh", "Rh", "Rh", "Rh", "Rh", "Rh", "Rh", "Rh", "Hf", "Hf", "Hf", "Rh", "Rh", "Rh"], "cartesian_positions_angstrom": [[-0.0, 3.092, -14.46], [-8.153, 0.309, -14.208], [-4.211, 0.318, -14.209], [-8.156, 2.975, -14.192], [-4.18, 2.986, -14.18], [-0.007, 0.369, -14.219], [-2.155, 4.348, -13.095], [-10.172, 4.306, -12.992], [-10.15, 1.625, -12.968], [-6.178, 4.318, -12.842], [-2.207, 1.664, -12.867], [-6.179, 1.635, -12.659], [-0.105, 2.223, -12.426], [-12.21, 0.151, -11.352], [-8.156, 2.863, -11.291], [-3.982, 0.354, -11.294], [-8.451, 0.259, -11.242], [-4.064, 2.933, -11.262], [-11.064, 2.865, -10.722], [-6.074, 1.958, -10.158], [-1.784, 4.263, -10.07], [-10.51, 4.844, -9.824], [-2.851, 1.678, -9.709], [-7.337, 4.35, -9.697], [-9.298, 1.743, -9.671], [-4.951, 4.391, -9.692], [-0.433, 1.706, -9.62], [-6.142, 1.779, -8.035], [-10.719, 4.501, -7.911], [-7.669, 4.427, -7.85], [-4.612, 4.421, -7.841], [-1.551, 4.434, -7.863], [-3.083, 1.754, -7.831], [-9.222, 1.791, -7.828], [-0.024, 1.752, -7.788], [-12.301, 3.57, -7.297], [-7.654, 0.894, -7.293], [-4.634, 0.885, -7.287], [-6.141, 3.519, -7.242], [-9.215, 3.581, -7.249], [-3.068, 3.538, -7.234], [-10.77, 0.907, -7.205], [-1.559, 0.854, -7.187], [-12.29, 3.565, -5.367], [-1.546, 0.885, -5.309], [-9.229, 3.56, -5.351], [-10.761, 0.895, -5.326], [-6.151, 3.53, -5.346], [-7.675, 0.89, -5.372], [-3.076, 3.547, -5.336], [-4.629, 0.884, -5.366], [-10.765, 4.444, -4.724], [-12.304, 1.786, -4.727], [-7.685, 4.439, -4.737], [-9.218, 1.78, -4.732], [-4.616, 4.435, -4.734], [-6.15, 1.767, -4.724], [-1.534, 4.436, -4.724], [-3.088, 1.772, -4.725], [-10.765, 4.44, -2.836], [-12.303, 1.776, -2.836], [-7.69, 4.44, -2.836], [-9.227, 1.776, -2.836], [-4.614, 4.44, -2.836], [-6.152, 1.776, -2.836], [-1.538, 4.44, -2.836], [-3.076, 1.776, -2.836], [-9.227, 5.327, -2.205], [-10.765, 2.664, -2.205], [-6.152, 5.327, -2.205], [-7.69, 2.664, -2.205], [-3.076, 5.327, -2.205], [-4.614, 2.664, -2.205], [0.0, 0.0, -2.205], [-1.538, 2.664, -2.205], [-9.227, 5.327, -0.312], [-10.765, 2.664, -0.312], [-6.152, 5.327, -0.312], [-7.69, 2.664, -0.312], [-3.076, 5.327, -0.312], [-4.614, 2.664, -0.312], [0.0, 0.0, -0.312], [-1.538, 2.664, -0.312], [-10.765, 4.44, 0.312], [-12.303, 1.776, 0.312], [-7.69, 4.44, 0.312], [-9.227, 1.776, 0.312], [-4.614, 4.44, 0.312], [-6.152, 1.776, 0.312], [-1.538, 4.44, 0.312], [-3.076, 1.776, 0.312], [-10.765, 4.44, 2.199], [-12.303, 1.776, 2.199], [-7.69, 4.44, 2.199], [-9.227, 1.776, 2.199], [-4.614, 4.44, 2.199], [-6.152, 1.776, 2.199], [-1.538, 4.44, 2.199], [-3.076, 1.776, 2.199], [-12.303, 3.552, 2.83], [-1.538, 0.888, 2.83], [-9.227, 3.552, 2.83], [-10.765, 0.888, 2.83], [-6.152, 3.552, 2.83], [-7.69, 0.888, 2.83], [-3.076, 3.552, 2.83], [-4.614, 0.888, 2.83], [-12.303, 3.552, 4.726], [-1.538, 0.889, 4.724], [-9.227, 3.55, 4.73], [-10.761, 0.888, 4.727], [-6.152, 3.55, 4.73], [-7.69, 0.883, 4.732], [-3.076, 3.552, 4.726], [-4.618, 0.888, 4.727], [-10.765, 4.44, 5.348], [-12.3, 1.774, 5.343], [-7.69, 4.434, 5.362], [-9.222, 1.776, 5.355], [-4.615, 4.44, 5.348], [-6.157, 1.776, 5.355], [-1.538, 4.442, 5.341], [-3.079, 1.774, 5.343], [-1.538, 4.446, 7.232], [-12.299, 1.775, 7.233], [-10.768, 4.44, 7.239], [-3.081, 1.774, 7.233], [-4.612, 4.44, 7.239], [-9.22, 1.776, 7.25], [-6.16, 1.776, 7.25], [-7.69, 4.431, 7.261], [-1.538, 2.672, 7.839], [-12.305, 5.324, 7.865], [-3.075, 5.323, 7.865], [-10.757, 2.663, 7.86], [-4.623, 2.663, 7.861], [-9.233, 0.004, 7.88], [-6.148, 0.003, 7.88], [-7.69, 2.653, 7.92], [-1.539, 2.651, 9.722], [-0.019, 5.293, 9.76], [-3.058, 5.292, 9.76], [-9.246, 5.32, 9.769], [-6.136, 5.319, 9.769], [-10.752, 2.638, 9.76], [-4.629, 2.637, 9.762], [-7.69, 2.612, 9.83], [-0.022, 1.762, 10.298], [-3.055, 1.761, 10.298], [-7.691, 4.473, 10.344], [-4.621, 4.406, 10.399], [-10.761, 4.405, 10.401], [-1.538, 4.386, 10.516], [-9.282, 1.735, 10.539], [-6.1, 1.733, 10.541], [-12.012, 0.164, 12.09], [-3.376, 0.167, 12.089], [-7.697, 3.0, 12.11], [-3.567, 2.891, 12.248], [-11.825, 2.888, 12.252], [-7.697, 0.441, 12.62], [-5.61, 1.393, 13.136], [-9.781, 1.395, 13.146], [-1.544, 1.518, 13.564], [-1.544, 4.138, 13.609], [-9.815, 4.086, 13.605], [-5.577, 4.084, 13.598], [-7.697, 2.756, 14.776], [-11.776, 0.15, 14.821], [-3.618, 0.151, 14.816], [-3.59, 2.792, 14.929], [-11.801, 2.79, 14.928], [-7.696, 0.088, 14.883], [-5.64, 1.468, 16.215], [-9.752, 1.471, 16.195], [-1.546, 1.449, 16.263], [-5.658, 4.127, 16.235], [-9.734, 4.13, 16.249], [-1.543, 4.124, 16.293], [-3.582, 2.797, 17.635], [-7.699, 2.807, 17.6], [-11.808, 2.798, 17.637], [-3.581, 0.135, 17.618], [-7.698, 0.142, 17.563], [-11.808, 0.136, 17.62], [-5.608, 4.129, 18.974], [-9.792, 4.12, 19.02], [-1.545, 4.124, 19.047], [-5.608, 1.479, 18.966], [-9.773, 1.468, 18.936], [-1.548, 1.452, 19.032]]}}, {"contact_face": "(111)", "contact_strains_percent": [-3.8, -3.8], "area_angstrom2": 24.6, "formula": "C27Hf6Rh17Si30", "electron_barrier_eV": 1.42, "hole_barrier_eV": 1.72, "interface_energy_J_per_m2": 0.58, "rough_electron_barrier_at_the_opposite_face_eV": 1.67, "k_mesh": [6, 6, 1], "largest_force_eV_per_angstrom": 0.084, "relaxation_settled": true, "thickest_mixed_layer_angstrom": 0.3, "contact_atoms": 23, "contact_atoms_over_3.6_angstrom_from_the_semiconductors": 12, "structure_from_the_learned_potential": {"lattice_angstrom": [[0.0, 5.327, 0.0], [-4.614, -2.664, 0.0], [-1.369, -2.471, 38.081]], "species": ["Hf", "Rh", "Rh", "Rh", "Rh", "Rh", "Rh", "Hf", "Si", "Si", "C", "C", "C", "Si", "Si", "Si", "C", "C", "C", "Si", "Si", "Si", "C", "C", "C", "Si", "Si", "Si", "C", "C", "C", "Si", "Si", "Si", "C", "C", "C", "Si", "Si", "Si", "C", "C", "C", "Si", "Si", "Si", "C", "C", "C", "Si", "Si", "Si", "C", "C", "C", "Si", "Si", "Si", "C", "C", "C", "Si", "Si", "Si", "Hf", "Rh", "Rh", "Si", "Rh", "Rh", "Rh", "Hf", "Hf", "Rh", "Rh", "Rh", "Hf", "Rh", "Rh", "Rh"], "cartesian_positions_angstrom": [[-4.618, 2.656, -16.249], [-2.293, 3.962, -16.083], [-2.295, 1.351, -16.08], [-0.033, 2.655, -16.08], [-3.84, 1.308, -13.824], [-3.833, -1.325, -13.828], [-1.556, -0.001, -13.827], [-1.538, 2.658, -13.02], [-4.615, 2.66, -12.165], [-3.076, -0.008, -12.142], [-1.54, 2.662, -10.515], [-4.615, 2.661, -10.337], [-3.078, -0.003, -10.326], [-3.033, 1.802, -9.769], [-0.049, 1.797, -9.768], [-1.536, 4.385, -9.768], [-3.069, 1.779, -7.879], [-0.009, 1.778, -7.879], [-1.538, 4.429, -7.879], [-3.078, -1.776, -7.242], [-4.612, 0.887, -7.243], [-1.538, 0.883, -7.243], [-1.538, 0.886, -5.351], [-3.077, -1.776, -5.35], [-4.612, 0.888, -5.35], [-4.615, -0.888, -4.724], [-1.538, 4.439, -4.724], [-3.076, 1.775, -4.724], [-4.614, -0.888, -2.836], [-1.538, 4.44, -2.836], [-3.076, 1.776, -2.836], [-3.076, 0.0, -2.205], [0.0, 0.0, -2.205], [-1.538, 2.664, -2.205], [-3.076, 0.0, -0.312], [0.0, 0.0, -0.312], [-1.538, 2.664, -0.312], [-4.614, -0.888, 0.312], [-1.538, 4.44, 0.312], [-3.076, 1.776, 0.312], [-4.614, -0.888, 2.199], [-1.538, 4.44, 2.199], [-3.076, 1.776, 2.199], [-1.538, 0.888, 2.83], [-3.076, -1.776, 2.83], [-4.614, 0.888, 2.83], [-1.541, 0.89, 4.728], [-3.072, -1.773, 4.728], [-4.613, 0.885, 4.727], [-4.613, -0.895, 5.351], [-1.53, 4.444, 5.351], [-3.083, 1.78, 5.35], [-3.089, 1.786, 7.24], [-4.611, -0.9, 7.244], [-1.525, 4.449, 7.244], [-1.538, 2.664, 7.842], [-3.073, 0.004, 7.848], [-4.615, 2.668, 7.924], [-1.547, 2.658, 9.7], [-3.072, 0.006, 9.711], [-0.011, 0.011, 9.919], [-3.02, 1.745, 10.392], [-0.003, 1.885, 10.425], [-1.61, 4.378, 10.437], [-4.496, 2.7, 12.66], [-0.012, 2.622, 12.701], [-2.201, -1.178, 12.708], [-2.307, 1.255, 12.854], [-3.663, 1.524, 14.915], [-1.35, 0.196, 14.99], [-3.681, -1.161, 15.019], [-1.366, 2.875, 15.122], [-2.913, 0.185, 17.3], [-2.92, 2.848, 17.337], [-0.594, 4.189, 17.341], [-0.602, 1.508, 17.355], [-4.448, -2.476, 19.726], [-4.438, 0.186, 19.614], [-2.147, 1.509, 19.614], [-2.145, -1.139, 19.614]]}, "structure_relaxed_in_r2scan": {"lattice_angstrom": [[0.0, 5.327, 0.0], [-4.614, -2.664, 0.0], [-1.374, -2.45, 38.08]], "species": ["Hf", "Rh", "Rh", "Rh", "Rh", "Rh", "Rh", "Hf", "Si", "Si", "C", "C", "C", "Si", "Si", "Si", "C", "C", "C", "Si", "Si", "Si", "C", "C", "C", "Si", "Si", "Si", "C", "C", "C", "Si", "Si", "Si", "C", "C", "C", "Si", "Si", "Si", "C", "C", "C", "Si", "Si", "Si", "C", "C", "C", "Si", "Si", "Si", "C", "C", "C", "Si", "Si", "Si", "C", "C", "C", "Si", "Si", "Si", "Hf", "Rh", "Rh", "Si", "Rh", "Rh", "Rh", "Hf", "Hf", "Rh", "Rh", "Rh", "Hf", "Rh", "Rh", "Rh"], "cartesian_positions_angstrom": [[-4.619, 2.654, -16.223], [-2.293, 3.955, -16.084], [-2.295, 1.353, -16.093], [-0.042, 2.656, -16.081], [-3.84, 1.319, -13.831], [-3.838, -1.32, -13.834], [-1.552, -0.003, -13.833], [-1.538, 2.661, -12.989], [-4.615, 2.663, -12.158], [-3.076, -0.004, -12.128], [-1.539, 2.662, -10.506], [-4.614, 2.662, -10.33], [-3.077, -0.002, -10.312], [-3.039, 1.799, -9.77], [-0.042, 1.794, -9.77], [-1.536, 4.392, -9.77], [-3.07, 1.78, -7.875], [-0.008, 1.778, -7.875], [-1.537, 4.43, -7.875], [-3.078, -1.776, -7.246], [-4.612, 0.887, -7.246], [-1.539, 0.885, -7.246], [-1.538, 0.886, -5.349], [-3.077, -1.776, -5.349], [-4.612, 0.888, -5.349], [-4.614, -0.888, -4.727], [-1.538, 4.439, -4.727], [-3.076, 1.775, -4.727], [-4.614, -0.888, -2.836], [-1.538, 4.44, -2.836], [-3.076, 1.776, -2.836], [-3.076, 0.0, -2.205], [0.0, 0.0, -2.205], [-1.538, 2.664, -2.205], [-3.076, 0.0, -0.312], [0.0, 0.0, -0.312], [-1.538, 2.664, -0.312], [-4.614, -0.888, 0.312], [-1.538, 4.44, 0.312], [-3.076, 1.776, 0.312], [-4.614, -0.888, 2.199], [-1.538, 4.44, 2.199], [-3.076, 1.776, 2.199], [-1.538, 0.888, 2.83], [-3.076, -1.776, 2.83], [-4.614, 0.888, 2.83], [-1.538, 0.889, 4.727], [-3.07, -1.774, 4.726], [-4.611, 0.883, 4.726], [-4.61, -0.897, 5.35], [-1.527, 4.442, 5.351], [-3.08, 1.779, 5.349], [-3.082, 1.781, 7.239], [-4.607, -0.901, 7.241], [-1.522, 4.443, 7.243], [-1.532, 2.659, 7.846], [-3.068, -0.001, 7.848], [-4.609, 2.664, 7.918], [-1.527, 2.648, 9.704], [-3.057, 0.002, 9.71], [0.004, 0.002, 9.911], [-3.002, 1.74, 10.386], [0.018, 1.873, 10.436], [-1.604, 4.37, 10.441], [-4.522, 2.686, 12.593], [-0.044, 2.627, 12.72], [-2.247, -1.164, 12.711], [-2.305, 1.281, 12.864], [-3.69, 1.512, 14.881], [-1.372, 0.198, 14.955], [-3.691, -1.157, 15.007], [-1.385, 2.877, 15.146], [-2.92, 0.197, 17.293], [-2.93, 2.861, 17.344], [-0.6, 4.208, 17.334], [-0.605, 1.515, 17.357], [-4.457, -2.466, 19.765], [-4.448, 0.199, 19.611], [-2.153, 1.529, 19.609], [-2.153, -1.121, 19.619]]}}], "notes_on_the_results": {"notes": ["in 1 of its 3 cells the two crystals have mixed, so the interface isn't abrupt: the barrier there is that of the mixed layer found, and not of the contact's own crystal and face, and the interface energy includes the heat of that reaction, as far as this thin cell and short search let it go", "the search could add or remove atoms at the chemical potentials given, as if from a reservoir, and the interface energy includes what that gained; had the two crystals been their only source, with pure elements left over, the same cells would give 1.30 J/m², or less if those elements reacted in turn"]}, "run_times": ["structure search with the learned potential PET-MAD, 3 runs (80 to 233 atoms): 803 to 1,701 s each on 16 vCPUs (AMD EPYC).", "r²SCAN relaxation in our DFT code, 3 runs (80 to 233 atoms): 71 to 387 s each on 16 vCPUs (AMD EPYC).", "r²SCAN single point in our DFT code (233 atoms): 1,402 s on 16 vCPUs (AMD EPYC).", "r²SCAN single point in our DFT code, 2 runs (80 to 191 atoms): 59 to 261 s each on 16 vCPUs (AMD EPYC)."]}